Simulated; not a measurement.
{"step": "SiHN(C(CH3)(NCH3))(CH3)* → SiN(C(CH3)(NCH3))(CH3)* + H*", "face": "ScSi(010)", "about": "Part of a network of reactions for the thermal atomic layer deposition of ScSi on itself. The slab was cut from the crystal at rev-vdW-DF2's lattice (a = 3.975, b = 9.870, c = 3.658 Å), and is 7.6 Å thick, with its lowest 50% of atoms held and Sc and Si outermost. In rev-vdW-DF2 it had the lowest surface energy of 26 endings of 9 low-index faces that aren't polar, each in its smallest cell, at chemical potentials midway between those of the film's equilibria with its two neighbouring solids. In rev-vdW-DF2's tests of this slab with Cl, CO and an adatom, a finer k-mesh than the energies' moved an energy of adsorption by up to 0.01 eV (0.6%), a wider cell (where the site was the same) by 0.007 eV (0.3%), and more held layers by 0.02 eV (1.1%), where the percentages are of those energies' mean size. Its low work function can bring the program's warning of density in the vacuum, but 7.5 Å more vacuum moved the energies of HN(CH₃)₂, CH₃ and Br by at most 0.001 eV (0.1% of their binding).", "method": "Plane-wave PAW DFT in our DFT code. rev-vdW-DF2 made the structures and vibrations, from starts that learned potentials proposed, and r²SCAN+rVV10, optB88-vdW and RPBE are single points on those structures. optB88-vdW is close kin to rev-vdW-DF2, so their agreement shows little, and RPBE has no dispersion, so it binds large fragments too weakly. A star marks what is adsorbed. Each fragment is alone in its cell on a clean face, where a film that grows is crowded and rough. Energies are electronic, with no zero-point energy unless they say so. The slab is Sc32Si32, with its lowest 32 atoms held, in a cell of 1.16 nm² by 25 Å, with a dipole correction. Its k-mesh is 2×2 shifted for structures and 3×3 for energies, which are extrapolated from a Gaussian smearing of 0.2 eV. Each energy had a search for lower electronic states. rev-vdW-DF2's also tested for a magnet, and the other methods have spin only where it found one. Wavenumbers are with the slab held still, so by the reduced mass the stretch of a bond to one of its atoms is too low, by up to about half where that atom is much the lighter. Reactants and products are each at their lowest found, and apart, from runs that aren't among those timed here. Atoms count as bonded within 1.22 times the sum of their covalent radii plus 0.1 Å, and hollows of different stacking aren't told apart.", "search": "The learned potential PET-MAD began 18 scans and 40 guesses with the bonds half made, and refined the lowest, which it also tried at 24 other places. Another learned potential climbed from 32 copies of the lowest tops. DFT tried 3 of the lowest paths, and a lower one may exist. Moves between sites and conformers are taken to be faster than the step. One calculator jumped between all these structures, which is the likely cause of any warning on its trajectory's energy.", "known_errors": ["Against 15 barriers of small molecules on Ru, Rh, Ir and NiAl, derived from measurements (three are those of functionals that match molecular beams, one of them RPBE), the mean absolute error was 0.41 eV (46% of the mean size) in rev-vdW-DF2, 0.50 (55%) in r²SCAN+rVV10, 0.35 (39%) in optB88-vdW and 0.16 (18%) in RPBE. On average rev-vdW-DF2 put the 7 from the gas 0.56 eV (77%) too low, the 5 splittings on the surface 0.29 eV (31%) too low and the 3 recombinations 0.28 eV (22%) too high. In rev-vdW-DF2, 29 differences between them of over 0.2 eV (0.87 on average) were 58% off, and 86% had the right sign. So rev-vdW-DF2 missed our pass mark (0.2 eV and 25%, with differences under 50% off and 85% right in sign). RPBE met it. Trends between faces are barely tested. No measured case had a halogen, a precursor or a large ligand, or was on Mo or a silicide.", "A random 162 steps were searched again on PET-MAD alone, about three times as hard and from another seed. In rev-vdW-DF2 its top was over 0.1 eV lower (about 14% of a typical barrier) in 24, and that much higher in 11. Only 10 of the lower ones were converged saddles that lead to the products, and those were at most 0.5 eV lower.", "As a test of the program alone, VASP made r²SCAN+rVV10 single points on the same structures for 1099 steps of smaller fragments without spin. Its barriers differed from our DFT code's by a mean 0.004 eV (0.6% of their mean size), and by at most 0.03."], "outcome": "The top is a saddle that was converged on DFT's forces, with a negative curvature along its mode. DFT relaxations from its two sides gave the structures before and after it. Those could stop at 0.05 eV/Å, so either may be a shelf and no true minimum.", "top_above_the_reactants_eV": {"rev-vdW-DF2": 0.44, "r²SCAN+rVV10": 0.45, "optB88-vdW": 0.42, "RPBE": 0.44, "range": "0.03 eV, 7% of their mean size (0.03 eV without RPBE)"}, "reaction_energy_eV": {"rev-vdW-DF2": -0.18, "r²SCAN+rVV10": -0.21, "optB88-vdW": -0.21, "RPBE": -0.23, "range": "0.05 eV, 24% of their mean size (0.03 eV without RPBE)", "signs": "agree"}, "rates": {"about": "By transition-state theory, at kT/h over the highest in free energy of the top and the two sides, with no tunnelling, diffusion or count of equivalent paths. Where two fragments meet, a constant is per site, and is to be multiplied by both coverages. The adsorbate's atoms vibrate harmonically on a rigid slab, with imaginary modes and those under 50 cm⁻¹ raised to that, which understates the entropy of what is loosely bound.", "°C": [200, 300, 400], "forward": {"rev-vdW-DF2_zero_point_change_to_the_top_eV": -0.09, "rev-vdW-DF2_prefactor_over_the_top_at_300_°C_per_s": "1.1e+13", "log10_rate_constant_per_s": {"rev-vdW-DF2": [9.2, 10.0, 10.5], "r²SCAN+rVV10": [9.1, 9.9, 10.4], "optB88-vdW": [9.4, 10.1, 10.6], "RPBE": [9.2, 9.9, 10.5], "range": [0.3, 0.2, 0.2], "range_without_RPBE": [0.3, 0.2, 0.2]}}, "backward": {"rev-vdW-DF2_zero_point_change_to_the_top_eV": -0.04, "rev-vdW-DF2_prefactor_over_the_top_at_300_°C_per_s": "8.8e+12", "log10_rate_constant_per_s": {"rev-vdW-DF2": [6.7, 7.9, 8.7], "r²SCAN+rVV10": [6.3, 7.5, 8.3], "optB88-vdW": [6.6, 7.8, 8.6], "RPBE": [6.1, 7.4, 8.2], "range": [0.6, 0.5, 0.5], "range_without_RPBE": [0.4, 0.4, 0.4]}}}, "in_rev-vdW-DF2": {"apart": {"SiHN(C(CH3)(NCH3))(CH3)*": "N to 1 Sc (×2); Si to 4 Sc and 1 Si; H to 1 Sc", "SiN(C(CH3)(NCH3))(CH3)*": "N to 1 Sc (×2); Si to 4 Sc and 1 Si", "H*": "H to 2 Sc"}, "along_the_path": {"before": {"eV_against_the_top_on_the_structures_mesh": -0.38, "parting_Si16–H17_Å": 1.6, "bonded": "N to 1 Sc (×2); Si to 3 Sc and 1 Si; H to 1 Sc"}, "top": {"eV_against_the_top_on_the_structures_mesh": 0.0, "parting_Si16–H17_Å": 2.4, "bonded": "N to 1 Sc (×2); Si to 4 Sc and 1 Si; H to 1 Sc"}, "after": {"eV_against_the_top_on_the_structures_mesh": -0.62, "parting_Si16–H17_Å": 3.88, "bonded": "N to 1 Sc (×2); Si to 4 Sc and 1 Si; H to 2 Sc"}}, "at_the_top": {"bonds_to_the_slab_Å": {"N5–Sc(s)": [2.25], "N11–Sc(s)": [2.45], "Si16–Si(s)": [2.3], "Si16–Sc(s)": [2.73, 2.85, 3.16, 3.3], "H17–Sc(s)": [1.93]}, "own_bonds_Å": {"C1–N5": 1.47, "N5–C6": 1.31, "C6–C7": 1.5, "C6–N11": 1.39, "N11–C12": 1.48, "N11–Si16": 1.96}, "bader_charge_e": -1.28, "bader_charges_e": {"C1": 0.32, "N5": -1.21, "C6": 0.98, "C7": 0.01, "N11": -1.35, "C12": 0.26, "Si16": 0.13}, "work_function_eV": {"clean": 2.93, "with_it": 2.72}, "d_band_centre_of_the_bonded_atoms_when_clean_eV": 1.38, "largest_move_of_a_slab_atom_Å": 0.28, "wavenumbers_cm-1": "503i 17 74 85 101 104 135 165 186 211 221 260 275 319 344 374 413 469 509 545 592 791 935 995 1007 1063 1089 1102 1112 1140 1241 1283 1349 1379 1407 1409 1413 1429 1437 1453 1458 1546 2889 2904 2938 2951 2961 2985 3003 3010 3074", "structure_Å": "C1 0.00 0.00 3.01; H2 0.63 -0.90 3.05; H3 -0.15 0.38 4.03; H4 0.57 0.75 2.44; N5 -1.27 -0.24 2.32; C6 -2.16 -1.01 2.89; C7 -1.91 -1.74 4.18; H8 -0.85 -1.72 4.45; H9 -2.49 -1.29 5.00; H10 -2.22 -2.79 4.10; N11 -3.43 -1.11 2.31; C12 -4.42 -1.94 3.03; H13 -4.08 -2.99 3.09; H14 -5.37 -1.89 2.48; H15 -4.61 -1.58 4.06; Si16 -4.17 0.55 1.57; H17 -6.41 -0.19 1.97; Sc(s) -1.19 0.42 0.17; Sc(s) -3.59 -2.20 0.13; Si(s) -3.80 0.37 -0.69; Sc(s) -4.00 3.00 0.12; Sc(s) -6.48 0.37 0.13"}}, "run_times": ["a search for a fragment's poses with the learned potential PET-MAD (81 atoms): 743 s on 16 vCPUs (AMD EPYC).", "a search for a step's saddles with the learned potential PET-MAD (81 atoms): 780 s on 16 vCPUs (AMD EPYC).", "rev-vdW-DF2 search for a saddle and its ends in our DFT code, with the learned potential PET-MAD choosing the steps (81 atoms): 2,959 s on 16 vCPUs (Intel Xeon).", "rev-vdW-DF2 relaxation of a slab in our DFT code (64 atoms): 66 s on 16 vCPUs (Intel Xeon).", "rev-vdW-DF2 single point on a slab in our DFT code, with a search for lower electronic states, 3 runs (64 to 81 atoms): 26 to 495 s each on 16 vCPUs (AMD EPYC, Intel Xeon).", "r²SCAN+rVV10 single point on a slab in our DFT code, with a search for lower electronic states, 2 runs (64 to 81 atoms): 99 to 198 s each on 16 vCPUs (AMD EPYC).", "optB88-vdW single point on a slab in our DFT code, with a search for lower electronic states, 2 runs (64 to 81 atoms): 34 to 67 s each on 16 vCPUs (AMD EPYC).", "RPBE single point on a slab in our DFT code, with a search for lower electronic states, 2 runs (64 to 81 atoms): 48 to 69 s each on 16 vCPUs (AMD EPYC, Intel Xeon).", "searches for saddles and their ends with a learned potential, and not DFT (81 atoms): 15 s on one shared H100.", "rev-vdW-DF2 force constants of an adsorbate by finite differences in our DFT code, 3 runs (81 atoms): 706 to 1,063 s each on 16 vCPUs (AMD EPYC, Intel Xeon)."]}